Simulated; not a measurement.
{"formula": "TaV2", "space_group": "Fd-3m", "property": "the elastic constants, and the bulk, shear and Young's moduli", "method": {"name": "small strains, starting from the crystal as relaxed in BEEF-vdW", "program": "VASP 6.6.1", "run_in": "BEEF-vdW", "as_run": ["VASP strained the relaxed crystal, in BEEF-vdW."], "in_general": "The cell is strained slightly along each independent direction, its atoms are relaxed, and the elastic constants are read from the stresses, in the ground state's own method and magnetic order. The moduli are Hill's means for a dense polycrystal at 0 K. They say how a perfect crystal gives at first, and nothing of when it yields or breaks. Our DFT code, VASP or ABINIT gives the forces and stresses, and our own scripts fit the constants to them. Outside our DFT code they also relax the atoms, and they correct VASP's stress for its cutoff."}, "notes": ["VASP strained the relaxed crystal, in BEEF-vdW."], "values": {"bulk_modulus_in_GPa": 198, "shear_modulus_in_GPa": 37, "Young's_modulus_in_GPa": 104}, "structure": {"origin_choice": 2, "cell": {"a": 7.136}, "sites": [["Ta", "8a", 0.125, 0.125, 0.125], ["V", "16d", 0.5, 0.5, 0.5]], "relaxed_in": "BEEF-vdW", "starting_structure": "a measured one from the Crystallography Open Database"}, "notes_on_the_results": {"notes": ["Elastic constants in GPa (atoms relaxed under strains of about 2%): C₁₁ = 260, C₁₂ = 167, C₄₄ = 31.6.", "A polycrystal, by Hill's mean: bulk modulus 198 GPa, shear modulus 36.9 GPa, Young's modulus 104 GPa, Poisson's ratio 0.41."]}, "run_times": {"this_calculation": ["The learned potential PET-OMat, finite-difference Hessian to precondition DFT's relaxation, 2 runs (6 atoms): 7 to 8 s each on 4 vCPUs (Intel Xeon).", "VASP, BEEF-vdW relaxation in a fixed cell for the elastic constants, 2 runs (6 atoms, 14×14×14 k-mesh): 8.4 min (2 steps) and 11 min (3 steps) on 16 vCPUs (AMD EPYC).", "Together these used 5.1 vCPU-hours."]}}